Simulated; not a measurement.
{"series": "Y on Zn's site in different crystals, at a charge of +1, as a scatterer of heat", "what_changes": "the host, in order of its own conductivity", "about": "These values are gathered from the members' own records, and the series may have further members that aren't given here. A pair of members is compared in the methods that have both. The methods disagree on it if two put it in opposite orders, each by more than any stated margin, and it's otherwise too close to tell if one is within that margin. Signs are counted likewise. A percentage is null where the mean size is within the margin. Agreement between methods doesn't show that they're right.", "quantities": [{"quantity": "the thermal resistivity that 1e20 defects per cm³ add at 300 K, in m K/kW", "methods_and_checks": ["Each value is from VASP's force constants in that method, our T-matrix for one defect, and phono3py's Boltzmann equation, with our own sum over the three lowest branches. HSE06 and PBEsol take part of their force constants from r²SCAN, so the three aren't independent. Scattering by free carriers is left out, and for dopants that give them the measured added resistivity is typically four times r²SCAN's. For other impurities r²SCAN's is typically off by a factor of 1.6, either way. Both missed our pass mark of 1.5. Defects nearly always lower the conductivity, so the tally of signs says little here."], "members": [{"member": "ordered InGaZnO4", "r²SCAN": 8.96, "HSE06": 7.55, "PBEsol": 8.44}, {"member": "ZnO", "r²SCAN": 12.4, "HSE06": 10.3, "PBEsol": 11.4}], "agreement": {"all methods": {"on_each_member's_sign": {"agree": 2, "disagree": 0}, "on_each_pair's_order": {"agree": 1, "disagree": 0}}, "HSE06 against r²SCAN": {"on_each_member's_sign": {"agree": 2, "disagree": 0}, "on_each_pair's_order": {"agree": 1, "disagree": 0}, "mean_difference": -1.76, "mean_absolute_difference_as_percent_of_the_mean_size": 16.4, "mean_absolute_difference_in_changes_between_members_as_percent_of_their_mean_size": 20.1}, "PBEsol against r²SCAN": {"on_each_member's_sign": {"agree": 2, "disagree": 0}, "on_each_pair's_order": {"agree": 1, "disagree": 0}, "mean_difference": -0.76, "mean_absolute_difference_as_percent_of_the_mean_size": 7.1, "mean_absolute_difference_in_changes_between_members_as_percent_of_their_mean_size": 14.0}}}, {"quantity": "the fall in the conductivity, as a mean over directions, at 300 K with 1e20 defects per cm³, in per cent", "methods_and_checks": ["Each value is from VASP's force constants in that method, our T-matrix for one defect, and phono3py's Boltzmann equation, with our own sum over the three lowest branches. HSE06 and PBEsol take part of their force constants from r²SCAN, so the three aren't independent. Scattering by free carriers is left out, and for dopants that give them the measured added resistivity is typically four times r²SCAN's. For other impurities r²SCAN's is typically off by a factor of 1.6, either way. Both missed our pass mark of 1.5. Defects nearly always lower the conductivity, so the tally of signs says little here."], "members": [{"member": "ordered InGaZnO4", "r²SCAN": 18.1, "HSE06": 16.1, "PBEsol": 16.4}, {"member": "ZnO", "r²SCAN": 36.2, "HSE06": 34.8, "PBEsol": 33.3}], "agreement": {"margin": 1.0, "all methods": {"on_each_member's_sign": {"agree": 2, "disagree": 0}, "on_each_pair's_order": {"agree": 1, "disagree": 0}}, "HSE06 against r²SCAN": {"on_each_member's_sign": {"agree": 2, "disagree": 0}, "on_each_pair's_order": {"agree": 1, "disagree": 0}, "mean_difference": -1.7, "mean_absolute_difference_as_percent_of_the_mean_size": 6.3, "mean_absolute_difference_in_changes_between_members_as_percent_of_their_mean_size": 3.3}, "PBEsol against r²SCAN": {"on_each_member's_sign": {"agree": 2, "disagree": 0}, "on_each_pair's_order": {"agree": 1, "disagree": 0}, "mean_difference": -2.3, "mean_absolute_difference_as_percent_of_the_mean_size": 8.5, "mean_absolute_difference_in_changes_between_members_as_percent_of_their_mean_size": 6.6}}}, {"quantity": "the guest's mean stiffness against being moved alone, as a change in per cent from that of the atom that it replaces", "methods_and_checks": ["Each value is from VASP's force constants in that method, our T-matrix for one defect, and phono3py's Boltzmann equation, with our own sum over the three lowest branches. HSE06 and PBEsol take part of their force constants from r²SCAN, so the three aren't independent. Scattering by free carriers is left out, and for dopants that give them the measured added resistivity is typically four times r²SCAN's. For other impurities r²SCAN's is typically off by a factor of 1.6, either way. Both missed our pass mark of 1.5."], "members": [{"member": "ordered InGaZnO4", "r²SCAN": 83.0, "HSE06": 86.0, "PBEsol": 85.0}, {"member": "ZnO", "r²SCAN": 65.0, "HSE06": 72.0, "PBEsol": 69.0}], "agreement": {"margin": 2.0, "all methods": {"on_each_member's_sign": {"agree": 2, "disagree": 0}, "on_each_pair's_order": {"agree": 1, "disagree": 0}}, "HSE06 against r²SCAN": {"on_each_member's_sign": {"agree": 2, "disagree": 0}, "on_each_pair's_order": {"agree": 1, "disagree": 0}, "mean_difference": 5.0, "mean_absolute_difference_as_percent_of_the_mean_size": 6.8, "mean_absolute_difference_in_changes_between_members_as_percent_of_their_mean_size": 22.2}, "PBEsol against r²SCAN": {"on_each_member's_sign": {"agree": 2, "disagree": 0}, "on_each_pair's_order": {"agree": 1, "disagree": 0}, "mean_difference": 3.0, "mean_absolute_difference_as_percent_of_the_mean_size": 4.1, "mean_absolute_difference_in_changes_between_members_as_percent_of_their_mean_size": 11.1}}}]}